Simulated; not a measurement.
{"material": "amorphous SiO₂/largely crystalline HfO₂ with an oxide layer of 75% Sc and 25% Mo", "family": "dipole layers between amorphous silica and largely crystalline hafnia", "design": {"dopant": "Sc", "codopant": "Mo", "share": 25}, "added_cations_1e14_per_cm2": {"Mo": 1.81, "Sc": 5.44}, "method": "Learned potentials made this structure. NEP89 quenched the two films, and PET-MAD relaxed them, and then, with every mass set to 25 u, melted the middle of the stack at 5000 K, held it at 3200 K for 4.5 ps, cooled it to 1400 K in 9 ps and then to 100 K, and relaxed it. r²SCAN at 500 eV (PAW, Γ point, dipole correction) then relaxed it for up to 12 steps, towards 0.12 eV/Å. Atoms tagged 0 stayed where the potentials put them, and those tagged 2 moved as one body. The undoped stacks' and crystalline oxides' values were calculated beforehand in the DFT code, with the same PAW files. A threshold shift is the vacuum step of a blank, which is the same stack with a layer of HfO₂, less this stack's.", "check_against_measurements": "This method missed its check: for six elements, differences between mean shifts were 0.32 V off, where 0.25 was allowed and predicting no change gives 0.44. That supports a large change's direction, and not its size. The other quantities are unchecked. No measured shift was compared for Mo. Measured with Sc alone, in other stacks: −0.05 V for a whole film of its oxide, with fixed charge taken out (Adachi et al., ECS Transactions 11(4), 157, 2007).", "limits": "There is no silicon channel, gate metal or fixed charge, and the layer was put at the interface by hand. The potentials have no explicit long-range electrostatics. PET-MAD's energies favour large dipoles more than r²SCAN's do, so it probably exaggerates differences between layers. The slab's free faces can set its gap. The melt's height is fixed by an assumed volume for each oxide, which the added thickness mostly repeats.", "note": "This is one small glass. Its step scatters from glass to glass by 0.6 to 1.2 V, depending on the layer, so only the mean of many is a prediction. A state's shares are as the DFT code divides it among the atoms, and another division would give other shares.", "zero_of_the_shifts": "The blank only adds HfO₂ to HfO₂, which should shift nothing, yet its vacuum step lies 0.26 ± 0.05 V from that of the stack with no layer, for an unknown cause. So the zero of these shifts is unsure by about that much, and those from the blank were mostly more negative than the measured ones. This layer's mean shift is negative from the blank and positive from the stack with no layer, so the calculation doesn't show which way it moves a threshold.", "threshold_shift_of_all_cells_V": {"mean": -0.052, "standard_error": 0.078, "cells": 125, "mean_from_the_stack_with_no_layer": 0.204}, "r2SCAN": {"vacuum_step_hafnia_less_silica_eV": -2.216, "slab_gap_eV": 1.981, "highest_filled_state_shares": {"O": 0.95, "Si": 0.02, "Hf": 0.0, "Sc": 0.03, "Mo": 0.0}, "lowest_empty_state_shares": {"O": 0.39, "Si": 0.0, "Hf": 0.04, "Sc": 0.0, "Mo": 0.57}, "threshold_shift_V": 1.24, "largest_force_left_eV_per_angstrom": 0.607, "dopants": {"Mo": {"effective_coordination_number": 4.55, "oxygen_bond_angstrom": 1.839, "share_of_its_oxygens_on_Si": 0.1, "share_of_its_oxygens_on_Hf": 0.8}, "Sc": {"effective_coordination_number": 5.08, "oxygen_bond_angstrom": 2.095, "share_of_its_oxygens_on_Si": 0.5, "share_of_its_oxygens_on_Hf": 0.54}}, "Si_O_Si_bridges": 41, "oxygens_on_one_Si": 14, "O_O_bonds": 0}, "structure_from_the_learned_potentials": {"cell_angstrom": [10.5, 10.5, 29.0], "elements": "O O O O O O Si O Si Si Si O O O O O Si Si Si O O O O O O Si Si Si O O O Si O O O O Si O O O O Si O O O O Si Si O O Si Si O O Si O O O O O Si Si Si Si O O O Si O O O Si O O Hf O O Hf O Hf O O O Hf O Hf O O O O Hf O Hf Hf Hf Hf O O O O O O Hf O O O Hf O Hf O O O O Hf O O Hf Hf O O O Hf O O Hf O Hf O O O Hf Hf O O O Hf Hf O O O O Hf O O Sc O O O Sc Sc O O Sc O Mo O O O O Sc O O O Sc O O Mo", "tags": "10111001101101000101001001100010000101111001000010001111001111100101010121112212222122111221211121121122211112112222121221122112211122122111222111111111111111111111111", "positions_angstrom": [[7.758, 2.37, 9.931], [5.072, 6.774, 6.41], [2.88, 8.56, 10.718], [8.041, 4.032, 11.745], [1.829, 0.652, 12.055], [7.881, 7.636, 6.072], [1.552, 8.604, 6.415], [5.342, 9.057, 10.144], [2.314, 7.066, 10.874], [4.148, 9.952, 6.247], [6.352, 1.747, 13.896], [2.433, 2.773, 13.567], [2.979, 3.093, 6.317], [0.91, 8.614, 16.374], [3.766, 5.393, 8.139], [9.77, 1.144, 8.504], [4.413, 2.364, 6.548], [3.82, 3.453, 14.016], [8.202, 1.289, 8.908], [3.648, 6.078, 11.095], [1.189, 4.68, 7.899], [5.832, 3.13, 6.24], [1.148, 5.213, 14.432], [2.469, 7.542, 7.279], [9.342, 5.638, 5.351], [0.534, 6.146, 13.215], [4.09, 9.64, 10.958], [9.357, 4.074, 5.798], [6.7, 7.83, 8.264], [0.802, 9.751, 7.278], [1.296, 6.555, 9.728], [0.252, 5.694, 8.76], [4.373, 0.968, 5.7], [9.897, 6.681, 7.759], [2.63, 5.498, 5.816], [7.604, 8.229, 10.816], [3.447, 0.871, 8.701], [6.739, 1.849, 12.333], [0.519, 10.017, 9.991], [5.588, 3.617, 10.632], [8.808, 6.449, 11.954], [7.42, 2.819, 6.52], [1.883, 1.278, 8.518], [4.439, 4.597, 13.082], [0.444, 3.66, 5.71], [4.423, 2.023, 8.137], [1.805, 4.212, 6.442], [0.62, 0.262, 8.518], [2.401, 3.474, 10.483], [3.784, 10.035, 7.84], [9.432, 7.019, 6.219], [6.34, 7.835, 6.686], [4.369, 9.918, 12.536], [9.711, 4.985, 9.8], [6.835, 8.88, 9.56], [1.559, 6.974, 12.312], [8.34, 2.939, 5.112], [7.462, 1.465, 7.453], [8.75, 9.152, 15.664], [3.776, 0.564, 10.238], [9.213, 5.019, 11.34], [7.402, 7.262, 12.098], [4.676, 6.081, 12.451], [3.541, 6.37, 6.865], [8.438, 3.956, 7.196], [7.602, 10.282, 9.283], [2.795, 9.296, 5.542], [6.938, 2.982, 11.172], [5.598, 9.187, 6.122], [10.172, 9.758, 12.614], [0.24, 7.899, 5.676], [0.338, 0.218, 11.481], [7.916, 3.121, 21.87], [6.422, 5.613, 16.965], [2.712, 6.647, 19.74], [3.796, 3.99, 15.542], [7.916, 10.122, 21.87], [4.077, 1.368, 22.367], [6.27, 8.476, 16.082], [1.412, 6.617, 23.462], [7.96, 1.37, 23.827], [10.444, 6.619, 22.068], [10.443, 3.118, 22.07], [8.6, 3.098, 19.598], [2.707, 4.867, 23.838], [1.412, 3.117, 23.463], [3.716, 9.876, 15.182], [5.083, 3.695, 18.02], [1.119, 10.398, 18.387], [7.959, 4.869, 23.825], [6.667, 3.116, 23.457], [1.255, 0.228, 14.868], [9.33, 4.868, 22.355], [5.0, 1.386, 18.562], [7.704, 10.402, 19.762], [2.585, 9.864, 19.685], [0.266, 1.367, 23.883], [1.366, 8.019, 19.321], [6.997, 2.988, 14.715], [5.52, 1.366, 23.888], [6.028, 1.578, 16.821], [4.506, 5.29, 20.213], [1.413, 10.116, 23.463], [0.265, 4.868, 23.884], [2.666, 6.621, 21.881], [8.87, 5.268, 15.639], [1.868, 2.813, 19.798], [9.351, 4.982, 20.237], [6.71, 3.549, 16.585], [10.442, 10.117, 22.071], [3.812, 8.314, 20.239], [3.523, 1.274, 20.207], [5.19, 10.117, 22.075], [6.666, 6.616, 23.456], [2.707, 1.37, 23.839], [5.519, 8.366, 23.888], [7.079, 10.214, 16.584], [9.33, 1.368, 22.355], [8.274, 3.22, 17.643], [2.665, 3.122, 21.88], [7.917, 6.621, 21.87], [8.328, 6.625, 19.645], [6.346, 7.189, 19.228], [2.707, 8.37, 23.837], [4.079, 8.367, 22.365], [8.99, 8.485, 20.148], [10.35, 9.184, 14.512], [5.519, 4.867, 23.888], [7.959, 8.369, 23.824], [4.702, 2.038, 13.962], [2.213, 10.08, 16.523], [3.1, 4.3, 17.349], [0.265, 8.366, 23.885], [5.19, 3.117, 22.075], [3.654, 10.276, 18.045], [6.667, 10.116, 23.457], [9.33, 8.367, 22.354], [6.151, 6.244, 11.805], [9.093, 1.242, 20.316], [8.651, 10.219, 17.994], [5.191, 6.616, 22.073], [4.077, 4.867, 22.366], [2.665, 10.123, 21.881], [2.165, 4.704, 19.435], [2.993, 0.623, 13.638], [10.313, 2.852, 15.365], [7.029, 4.759, 19.492], [3.807, 6.167, 17.981], [7.842, 7.218, 15.902], [10.214, 8.842, 18.112], [6.6, 0.276, 14.549], [8.871, 7.172, 17.786], [5.315, 8.858, 14.188], [0.06, 4.797, 12.295], [10.475, 4.491, 15.684], [2.82, 2.458, 18.031], [6.146, 10.111, 18.481], [1.08, 4.743, 17.068], [7.181, 7.874, 13.579], [3.957, 4.306, 9.765], [6.67, 1.748, 19.678], [0.083, 2.835, 19.225], [4.385, 7.234, 13.505], [1.293, 2.8, 11.838], [10.202, 1.698, 11.353], [10.21, 7.237, 14.07], [5.617, 5.624, 18.769]]}, "structure_after_r2SCAN": {"cell_angstrom": [10.5, 10.5, 29.0], "elements": "O O O O O O Si O Si Si Si O O O O O Si Si Si O O O O O O Si Si Si O O O Si O O O O Si O O O O Si O O O O Si Si O O Si Si O O Si O O O O O Si Si Si Si O O O Si O O O Si O O Hf O O Hf O Hf O O O Hf O Hf O O O O Hf O Hf Hf Hf Hf O O O O O O Hf O O O Hf O Hf O O O O Hf O O Hf Hf O O O Hf O O Hf O Hf O O O Hf Hf O O O Hf Hf O O O O Hf O O Sc O O O Sc Sc O O Sc O Mo O O O O Sc O O O Sc O O Mo", "tags": "10111001101101000101001001100010000101111001000010001111001111100101010121112212222122111221211121121122211112112222121221122112211122122111222111111111111111111111111", "positions_angstrom": [[7.857, 2.454, 9.876], [5.072, 6.774, 6.41], [2.839, 8.549, 10.813], [8.0, 4.081, 11.725], [1.895, 0.683, 11.984], [7.881, 7.636, 6.072], [1.552, 8.604, 6.415], [5.301, 8.952, 10.087], [2.272, 7.044, 10.936], [4.148, 9.952, 6.247], [6.471, 1.759, 13.752], [2.568, 2.811, 13.434], [2.979, 3.093, 6.317], [1.243, 8.652, 16.227], [3.766, 5.393, 8.139], [9.77, 1.144, 8.504], [4.413, 2.364, 6.548], [3.955, 3.492, 13.859], [8.202, 1.289, 8.908], [3.634, 6.086, 11.074], [1.189, 4.68, 7.899], [5.832, 3.13, 6.24], [1.024, 5.161, 14.521], [2.469, 7.542, 7.279], [9.342, 5.638, 5.351], [0.473, 6.052, 13.277], [4.098, 9.595, 10.92], [9.357, 4.074, 5.798], [6.7, 7.83, 8.264], [0.802, 9.751, 7.278], [1.264, 6.549, 9.775], [0.252, 5.694, 8.76], [4.373, 0.968, 5.7], [9.897, 6.681, 7.759], [2.63, 5.498, 5.816], [7.634, 8.336, 10.812], [3.447, 0.871, 8.701], [6.752, 1.818, 12.17], [0.559, 9.986, 9.961], [5.612, 3.629, 10.514], [8.884, 6.468, 11.795], [7.42, 2.819, 6.52], [1.883, 1.278, 8.518], [4.601, 4.601, 12.91], [0.444, 3.66, 5.71], [4.423, 2.023, 8.137], [1.805, 4.212, 6.442], [0.62, 0.262, 8.518], [2.368, 3.505, 10.476], [3.784, 10.035, 7.84], [9.432, 7.019, 6.219], [6.34, 7.835, 6.686], [4.474, 9.913, 12.465], [9.739, 4.906, 9.767], [6.817, 8.893, 9.537], [1.537, 6.897, 12.4], [8.34, 2.939, 5.112], [7.462, 1.465, 7.453], [9.007, 9.253, 15.387], [3.806, 0.529, 10.219], [9.23, 4.982, 11.292], [7.478, 7.254, 11.983], [4.742, 6.119, 12.349], [3.541, 6.37, 6.865], [8.438, 3.956, 7.196], [7.533, 10.326, 9.293], [2.795, 9.296, 5.542], [6.954, 3.013, 11.077], [5.598, 9.187, 6.122], [10.345, 9.674, 12.549], [0.24, 7.899, 5.676], [0.416, 0.201, 11.435], [8.417, 3.168, 21.624], [6.7, 5.734, 16.632], [3.187, 6.701, 19.52], [3.915, 4.118, 15.33], [8.416, 10.169, 21.625], [4.578, 1.415, 22.122], [6.58, 8.51, 15.91], [1.913, 6.664, 23.217], [8.46, 1.417, 23.582], [10.945, 6.666, 21.823], [10.944, 3.165, 21.825], [9.087, 3.149, 19.322], [3.207, 4.914, 23.593], [1.913, 3.164, 23.217], [3.94, 9.93, 15.042], [5.513, 3.768, 17.67], [1.528, 10.435, 18.286], [8.46, 4.916, 23.58], [7.167, 3.163, 23.212], [1.482, 0.288, 14.758], [9.83, 4.915, 22.109], [5.453, 1.554, 18.287], [8.138, 10.476, 19.518], [3.112, 9.927, 19.453], [0.767, 1.414, 23.638], [1.851, 8.06, 19.116], [7.168, 3.038, 14.467], [6.021, 1.413, 23.643], [6.643, 1.7, 16.639], [4.983, 5.308, 19.936], [1.913, 10.163, 23.218], [0.766, 4.915, 23.639], [3.167, 6.668, 21.636], [8.887, 5.124, 15.374], [2.336, 2.87, 19.614], [9.791, 5.003, 20.006], [7.233, 3.701, 16.303], [10.943, 10.164, 21.826], [4.313, 8.365, 19.997], [4.073, 1.324, 19.999], [5.691, 10.164, 21.83], [7.167, 6.663, 23.211], [3.208, 1.417, 23.594], [6.02, 8.413, 23.642], [7.424, 10.23, 16.378], [9.83, 1.414, 22.11], [8.99, 3.415, 17.271], [3.165, 3.169, 21.634], [8.418, 6.668, 21.624], [8.758, 6.64, 19.369], [6.792, 7.24, 18.956], [3.208, 8.416, 23.591], [4.58, 8.414, 22.12], [9.461, 8.506, 19.914], [10.659, 9.155, 14.411], [6.02, 4.914, 23.642], [8.459, 8.416, 23.579], [4.833, 2.076, 13.9], [2.472, 10.191, 16.388], [3.397, 4.384, 17.157], [0.766, 8.413, 23.639], [5.691, 3.164, 21.83], [4.061, 10.42, 17.781], [7.167, 10.163, 23.212], [9.831, 8.414, 22.109], [6.191, 6.308, 11.653], [9.538, 1.293, 20.077], [9.048, 10.204, 17.774], [5.692, 6.663, 21.828], [4.578, 4.914, 22.121], [3.165, 10.17, 21.635], [2.547, 4.779, 19.233], [3.15, 0.677, 13.493], [10.416, 2.675, 15.084], [7.517, 4.797, 19.046], [4.194, 6.234, 17.732], [8.154, 7.253, 15.394], [10.624, 8.814, 18.027], [6.744, 0.292, 14.393], [9.379, 7.146, 17.582], [5.45, 8.875, 14.115], [0.028, 4.741, 12.3], [10.451, 4.199, 15.764], [3.309, 2.527, 17.874], [6.531, 10.229, 18.298], [1.336, 4.421, 16.901], [7.31, 7.743, 13.521], [3.937, 4.288, 9.729], [7.196, 1.898, 19.352], [0.564, 2.836, 19.036], [4.483, 7.244, 13.44], [1.275, 2.809, 11.824], [10.21, 1.645, 11.35], [10.118, 7.193, 14.083], [6.035, 5.704, 18.434]]}, "run_times": ["melt and quench of 2 cells with the learned potential PET-MAD, 64 runs (167 atoms): 2,486 to 5,265 s each on 4 vCPUs (AMD EPYC, Intel Xeon).", "r²SCAN relaxation, 127 runs (167 atoms): 100 to 968 s each on 16 vCPUs (AMD EPYC, Intel Xeon).", "HSE06 single point, 4 runs (167 atoms): 435 to 449 s each on 16 vCPUs (AMD EPYC)."]}